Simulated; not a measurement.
{"formula": "Rb3H3P2O8", "space_group": "C2/m", "property": "band gap", "method": {"name": "HSE06, without phonons or spin–orbit coupling, but for the values that name the coupling", "program": "dft"}, "notes": ["Coordinates of k are in the reciprocal axes of the conventional cell."], "structure": {"cell": {"a": 10.696, "b": 6.048, "c": 7.448, "beta": 108.81}, "sites": [["Rb", "2a", 0, 0, 0], ["Rb", "4i", 0.2361, 0, 0.6398], ["H", "2b", 0, 0.5, 0], ["H", "4h", 0, 0.2888, 0.5], ["P", "4i", 0.4022, 0, 0.2383], ["O", "4i", 0.2683, 0, 0.2642], ["O", "4i", 0.3952, 0, 0.0273], ["O", "8j", 0.0155, 0.291, 0.668]], "relaxed_in": "r²SCAN", "starting_structure": "a calculated one from the Open Quantum Materials Database"}, "values": {"band_gap_eV": 6.92, "gap_type": "indirect", "valence_top_at": "zone-boundary point k = (1, 0, 0)", "conduction_bottom_at": "Γ", "least_direct_gap_eV": 6.97, "least_direct_gap_at": "Γ", "band_gap_with_spin_orbit_eV": 6.92}, "ground_state": {"method": "r²SCAN", "program": "dft", "energy_above_hull_meV_per_atom": 0, "band_gap_eV": 5.88, "magnetic_order": "none"}, "notes_on_the_results": {"notes": ["Spin–orbit coupling doesn't change the gap in r²SCAN on this structure, and so is taken not to change HSE06's."], "on_the_method": {"known_error": "In our tests on 19 crystals other than halides to which it gave over 6 eV, HSE06 missed the measured gap, mostly an edge of absorption, by 0.65 eV on average, and was usually too narrow."}}, "run_times": {"this_property": ["HSE06 single point with band energies (16 atoms, 3×3×3 k-mesh, bands at 6 k-points): 15 s on 16 vCPUs (Intel Xeon).", "r²SCAN+SOC single point with band energies (16 atoms, 45 k-points, with a search for the band edges over many further k-points): 16 s on 16 vCPUs (Intel Xeon).", "Together these used 8.3 vCPU-minutes.", "Of these, the runs added for a study of the band edges with spin–orbit coupling (methods run: r²SCAN+SOC) used 4.3 vCPU-minutes.", "A calculation may also rest on runs that weren't added for it."]}}